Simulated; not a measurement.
{"formula": "Ba2CrNpS6", "space_group": "C2/m", "property": "orbital make-up of the electronic states", "method": {"name": "r²SCAN, with Löwdin's projections of the states", "program": "our DFT code", "known_error": "In our tests on 61 crystals, our DFT code and VASP agreed within 0.05 eV on a centre and 1 point on a share nine times in ten, but another choice of orbitals often changes a share by 10 to 60% of itself, and typically moves a centre by 0.1 eV, or by 0.3 for an early metal's d and 0.7 for a metal's p."}, "notes": ["Our DFT code projects the states on free atoms' orbitals, made orthogonal by Löwdin's method, and our own script averages over energy, so counts and shares are approximate.", "A shell's centre is the mean energy of the middle 80% of its filled states, over all its element's atoms, and its marks are the means around their 10% and 90% points. Its count includes its share of the bonds, so a formally empty shell has one too.", "Energies are from the valence-band top, and states are counted down to −12 eV, or −17 for Ba 5p, Cr 3d, Np 6d and S 3p. A shell may have gaps between its marks, so its centre is a mean and needn't be a level. Weight in a distant band can pull a mark far out, and the centre too.", "In reality the 5f states of Np are much changed by spin–orbit coupling and by correlation, which are left out, so their figures are only a rough guide.", "The shares of the highest filled and the lowest empty state are means over any states that are degenerate with them. Those within 0.3 eV can differ, since a flatter band nearby can outweigh that state.", "The rest of the states lies in shells that aren't named, such as most elements' outer s, or in no orbital, as between the atoms. Most metals' empty p shells aren't projected on, so their neighbours' counts and shares take in part of that weight.", "The empty d shell of Ba is projected on for the shares, and not for the counts.", "The d shells of Ba and Np are wide enough to take in part of the neighbours' states, so their weight in the filled states can be too high.", "These states are calculated without spin–orbit coupling, which would split Ba 5p.", "The remaining notes are on the crystal's structure and ground state.", "A partly filled 5f shell has several states in r²SCAN, and a calculation can end in one that is up to 0.1 eV per atom above the lowest, with another gap and another ranking of the magnetic orders.", "The ground state's moments on neptunium are the spins alone, without the orbital moments that spin–orbit coupling brings. The real moments on neptunium, and their order, may be quite different, or they may vanish.", "r²SCAN puts the filled 5f levels of neptunium too high and the empty ones too low, so the real gap may be much wider than r²SCAN's.", "The ground state's two gaps alone don't show whether spin–orbit coupling has inverted the bands.", "With spin–orbit coupling a gap in r²SCAN is usually too narrow, unless the bands are inverted, so it needn't be nearer the real one than the gap without.", "r²SCAN can choose the wrong magnetic order, or give one to a crystal that really has none."], "structure": {"cell": {"a": 12.062, "b": 6.944, "c": 7.096, "beta": 125.63}, "sites": [["Ba", "4i", 0.2528, 0, 0.7563], ["Cr", "2a", 0, 0, 0], ["Np", "2d", 0, 0.5, 0.5], ["S", "4i", 0.2425, 0, 0.2998], ["S", "8j", 0.0323, 0.2412, 0.7929]], "relaxed_in": "r²SCAN", "starting_structure": "a calculated one from the Alexandria database"}, "values": {"filled_shells": {"Ba 5p": {"electrons_per_atom": 6.0, "centre_eV": -12.37, "lower_mark_eV": -13.0, "upper_mark_eV": -11.5}, "Cr 3d": {"electrons_per_atom": 4.7, "centre_eV": -2.39, "lower_mark_eV": -4.9, "upper_mark_eV": -0.7}, "Np 6d": {"electrons_per_atom": 2.8, "centre_eV": null, "lower_mark_eV": null, "upper_mark_eV": -1.8}, "Np 5f": {"electrons_per_atom": 4.0, "centre_eV": -1.26, "lower_mark_eV": -2.6, "upper_mark_eV": -0.3}, "S 3p": {"electrons_per_atom": 4.8, "centre_eV": -2.26, "lower_mark_eV": -3.9, "upper_mark_eV": -0.6}}, "shares_within_0.3_eV_of_the_valence_band_top_percent": {"S 3p": 52, "Np 5f": 35, "Cr 3d": 6, "Ba 5d": 4, "the rest": 2}, "shares_within_0.3_eV_of_the_conduction_band_bottom_percent": {"Np 5f": 60, "S 3p": 24, "Cr 3d": 9, "Ba 5d": 1, "Np 6d": 1, "the rest": 5}, "shares_of_the_highest_filled_state_percent": {"S 3p": 53, "Np 5f": 43, "Ba 5d": 2, "the rest": 1}, "shares_of_the_lowest_empty_state_percent": {"Np 5f": 60, "S 3p": 23, "Cr 3d": 9, "Ba 5d": 2, "the rest": 6}}, "ground_state": {"method": "r²SCAN", "program": "our DFT code", "energy_above_hull_meV_per_atom": 61, "magnetic_order": "antiferromagnetic"}, "notes_on_the_results": {"notes": ["Part of Np 6d lies far down, among the s bands, which pull its lower mark down to −12.4 eV, and can pull its centre too, which comes out at −4.75 eV, so neither is given as a value.", "The highest energy at which Ba 5p holds most of the states is −12.19 eV, with no empty range between that and the next filled states."]}, "run_times": {"this_property": ["Our DFT code, r²SCAN single point with density of states, 2 runs (20 atoms, 60 k-points, 384-point k-mesh for the density of states, spin-polarised): 2.1 to 3.0 min each on 16 vCPUs (AMD EPYC).", "Of these, the runs added for the analysis of the shells (methods run: r²SCAN) used 48 vCPU-minutes.", "Of these, the runs added for the analysis of the band edges (methods run: r²SCAN) used 34 vCPU-minutes.", "A calculation may also rest on runs that weren't added for it."]}}